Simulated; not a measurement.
{"formula": "CdCl2", "space_group": "R-3m", "property": "the electronic and static permittivities, Born charges and optical vibrations at Γ", "method": {"name": "the dielectric response, starting from the crystal as relaxed in HSE06", "program": "our DFT code", "run_in": "HSE06", "as_run": ["Our DFT code calculated the response to a field and the vibrations at Γ by perturbation theory in HSE06, for the relaxed crystal."], "by_quantity": ["birefringence: HSE06, of the electrons alone, at long wavelengths; in size", "refractive index: HSE06, of the electrons alone, at long wavelengths"], "in_general": "Perturbation theory gives the electronic permittivity and, except in most magnets, the Born charges. Where it can't take the ground state's functional, another stands in. Harmonic vibrations give the ions' part. Against measurements, r²SCAN's electronic permittivity was typically 5% off (HSE06's 2%), at worst 31% high or 66% low, and the top frequency 3%. Across 120 crystals, r²SCAN's static permittivity was typically 4% off below 20, and 21% above. Our DFT code gives the electrons' response and force constants. A repeat uses VASP. Our own scripts take slopes where runs give only forces or Berry phases, impose symmetry and sum rules, find the modes, and apply Gonze and Lee's formulas."}, "notes": ["Our DFT code calculated the response to a field and the vibrations at Γ by perturbation theory in HSE06, for the relaxed crystal."], "structure": {"cell": {"a": 3.886, "c": 20.092}, "sites": [["Cd", "3a", 0, 0, 0], ["Cl", "6c", 0, 0, 0.2629]], "relaxed_in": "HSE06", "starting_structure": "a measured one from the Crystallography Open Database"}, "values": {"electronic_permittivity": 2.79, "static_permittivity": 5.9, "refractive_index": 1.67, "birefringence": 0.22, "lowest_optical_vibration_at_Γ_in_cm⁻¹": 122, "highest_vibration_at_Γ_without_the_longitudinal_shift_in_cm⁻¹": 215, "highest_vibration_at_Γ_with_the_longitudinal_shift_in_cm⁻¹": 230}, "notes_on_the_results": {"notes": ["Electronic permittivity ε∞, with the ions held: 3.03 in the plane of a and b and 2.31 along c, with a mean of 2.79. Well below the gap and above the vibrations, the mean gives a refractive index of 1.670, and the birefringence is 0.220, with the lower index for a field along c.", "Born charges in e, as means over directions: Cd +2.23 (principal values +1.33, +2.68 and +2.68), Cl −1.11 (principal values −1.34, −1.34 and −0.66).", "Static permittivity, with the ions free and the cell held: 7.48 in the plane of a and b and 2.84 along c, with a mean of 5.93. Of the 3.15 that the ions add to the mean, 2.97 comes from the vibration at 144 cm⁻¹ (kinetic energy 61% Cl and 39% Cd). The polar vibrations' mean frequency, weighted by what each adds and taken over inverse squares, is 146 cm⁻¹.", "Optical vibrations at Γ, without the longitudinal shift, in cm⁻¹: 122 (×2), 144* (×2), 207*, 215. Those marked * are infrared-active. The lowest one's kinetic energy is 100% Cl, and the highest one's 100% Cl. With the field that a long polar wave brings, the highest frequency in any direction is 230 cm⁻¹, and that vibration's kinetic energy is 61% Cl and 39% Cd."]}, "run_times": {"this_calculation": ["Our DFT code, HSE06 DFPT Γ-point phonons with their ground state (3 atoms, 108 k-points): 60 s on 16 vCPUs (AMD EPYC).", "Our DFT code, HSE06 single point (3 atoms, 32 k-points): 7 s on 16 vCPUs (AMD EPYC).", "Our DFT code, HSE06 DFPT permittivity and Born charges with their ground state (3 atoms, 32 k-points, 256-point k-mesh for the field's response in a reduced basis, 3×3×3 k-mesh for the exact exchange in that response): 2.6 min on 16 vCPUs (AMD EPYC).", "Together these used 60 vCPU-minutes."]}}